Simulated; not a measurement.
{"title": "HCl breaking the Si–O back bond of (*O)₂SiCl₂, on α-cristobalite SiO₂(101) with 4.9 Cl per nm² (after 1 HCl)", "sort": "cleavage of a back bond", "process": "chemical etching, by neutral molecules or atoms in a vacuum, with no ions, light or solvent", "equation": "(*O)₂SiCl₂ + HCl(g) → (*O)SiCl₃ + *OH", "notation": "A star marks an atom that is bound to the rest of the solid, a dot a dangling bond, and (g) one molecule or atom in the gas.", "surface": "α-cristobalite SiO₂(101) with 4.9 Cl per nm². The surface had already been through (*O)₃SiCl + HCl(g) → (*O)₂SiCl₂ + *OH. Each earlier step gave the lowest such product that a search found, whatever its barrier.", "molecules": ["HCl, hydrogen chloride"], "series": [{"series": "A molecule breaks one of a surface atom's bonds (the proton's relay: none; the surface: α-cristobalite SiO₂(101) with 4.9 Cl per nm²; the site: 1; the bond: to *O (a back bond); the atom's end groups: Cl₂; the atom's bonds to the solid: 2; the earlier steps: 1 × HCl)", "what_changes": "the etchant", "here": "HCl"}, {"series": "A molecule breaks one of a surface atom's bonds (the etchant: HCl; the surface: α-cristobalite SiO₂(101) with 4.9 Cl per nm²; the site: 1; the bond: to *O (a back bond); the atom's end groups: Cl₂; the atom's bonds to the solid: 2; the earlier steps: 1 × HCl)", "what_changes": "the proton's relay", "here": "none"}, {"series": "A molecule breaks one of a surface atom's bonds (the etchant: HCl; the proton's relay: none; the atom's end groups: Cl₂; the atom's bonds to the solid: 2; the earlier steps: 1 × HCl; the kind of bond: one to the solid)", "what_changes": "the surface and its site, and where an atom has unlike bonds the one that breaks", "here": "α-cristobalite SiO₂(101) with 4.9 Cl per nm²; site 1; (*O)₂SiCl₂; bond to *O (a back bond)"}, {"series": "A molecule breaks one of a surface atom's bonds (the etchant: HCl; the proton's relay: none; the surface: α-cristobalite SiO₂(101) with 4.9 Cl per nm²; the site: 1; the atom's end groups at first: Cl; the kind of bond: one to the solid; the earlier steps' gas: HCl)", "what_changes": "the number of earlier steps on that atom", "here": "1, (*O)₂SiCl₂, bond to *O (a back bond)"}, {"series": "A molecule breaks one of a surface atom's bonds (the etchant: HX; the proton's relay: none; the surface: α-cristobalite SiO₂(101) with 4.9 X per nm²; the site: 1; the bond: to *O (a back bond); the atom's end groups: X₂; the atom's bonds to the solid: 2; the earlier steps: 1 × HX)", "what_changes": "the halogen X", "here": "Cl"}], "method": {"slab": "The slab was cut from the bulk crystal, with two sheets of tetrahedra. Its lowest layers are held at the bulk's places, and their cut bonds are capped with H. Its top was annealed with the learned potential PET-MAD-S 1.6, and r²SCAN+rVV10 then chose among several forms. For this record DFT relaxed all but the 40 held atoms of the slab's 106 (Si₃₂H₉O₅₆Cl₉), in a periodic cell of 12.86 by 12.86 Å at 99° (1.63 nm²) that is 25 Å high. The cell's sides and the held atoms' places were set beforehand, with our DFT code, another plane-wave PAW code.", "dft": "Plane-wave PAW DFT in VASP 6.6.1, with a cutoff of 500 eV, the Γ point alone, Gaussian smearing of 0.01 eV and a dipole correction. Each gas is one molecule in a box, at the same cutoff. The PAW datasets are VASP's Cl_h, H_GW, O_GW_new and Si, whose projectors are applied in real space on slabs. Structures were converged on r²SCAN+rVV10's own forces, to 0.03 eV/Å unless a doubt says otherwise, by our optimiser, in which a learned potential only chooses the next point. Each energy is then a single point from a fresh start, with its total moment held at a whole number. Where a closed shell on a slab had orbitals that polarise easily, or a narrow gap, a start with opposed moments was tried too, and a triplet if that won, if the gap was narrow or, in r²SCAN+rVV10, if one atom had filled and empty levels close together. A molecule with a small gap was tried at other total moments. Other methods began from r²SCAN+rVV10's moments, and on a slab kept an open shell's total. The lowest state is given, and that search can miss a lower one. The values in HSE06-D3(BJ), rev-vdW-DF2 and RPBE are such single points on r²SCAN+rVV10's structures, and not those methods' own minima or saddles. RPBE has no dispersion term, so can put a state that dispersion binds, as it does a large adsorbed molecule, far too high. Short launches in RPBE start each run, seed its spins, and print the charges of r²SCAN+rVV10's orbitals, which they then hold still. Their energies and forces, of which VASP can warn, aren't used. HSE06's exact exchange is on VASP's coarser grid (PRECFOCK = Fast), which by an estimate puts about 1% of such cases off by 0.02 to 0.05 eV, or over 10% of a small value.", "search": "Paths were searched with the potential PET-MAD (PET-MAD-S 1.6, learned from r²SCAN without spin), with D3(BJ) added. From 2 choices of reacting atoms it relaxed 110 poses with the bonds half made, tried to climb from 4 of them to saddles, and drove the bonds from 10 other starts, and found 13 paths, repeats included. 4 of the lowest paths were then tried in DFT. The record gives one that runs downhill from the gas if there is one, and otherwise the lowest, preferring those without side reactions. Each saddle has a negative curvature in DFT, and was followed down on both sides. A lower path, or another reaction altogether, may exist. Any barrier between the gas and the path's start wasn't searched for in DFT. Beside those counts, a second search from 25 new starts, with another learned potential, offered DFT one further path. The lowest product was also sought by a second search, from new starts.", "clusters": "A value “on a cluster” is the slab's in HSE06-D3(BJ), plus the named method's less HSE06-D3(BJ)'s on H5Cl3O2Si2, which is cut from each structure around the reacting atoms, with H on its 4 cut bonds. A gas is its own cluster. Those runs are PySCF's, all-electron and scalar-relativistic (X2C), with density fitting and no counterpoise correction. The functionals are in x2c-TZVPPall with added diffuse functions, and the VV10 and rVV10 terms are evaluated on densities that were converged without them. CCSD(T) is on restricted Hartree–Fock orbitals in x2c-TZVPPall, with a frozen core, and without the empty natural orbitals that MP2 and HSE06 hardly fill. MP2 adds those orbitals and the step to x2c-QZVPPall with diffuse functions, without extrapolating. Whatever the cluster leaves out, such as most of a molecule's binding by dispersion, stays the hybrid's. As a test of the cut, the change from r²SCAN+rVV10 to HSE06-D3(BJ) in the barrier differs by 0.02 eV between cluster and slab, or 1% of that value. In six steps of deposition, ωB97M-V's values on a cluster lay a mean 0.07 eV (6%) from its values on the whole slab in our DFT code, mostly binding more, and 0.19 eV (25%) for one adsorption.", "zero_point_terms": "They are harmonic, from the vibrations of 8 atoms at and around the reacting bonds, with all the others held. DFT's are from central differences of 0.03 Å, which soften the turning of an X–H, so that a free H₂'s or HF's reads up to about 200i cm⁻¹. "}, "known_errors": ["Where 17 saddles from the same search were set against experiments, mostly for small molecules on silicon and metals, r²SCAN+rVV10's energy from the gas was off by 0.38 eV on average (70% of their mean size), and too low in 16. Against seven measured activation energies of eliminations from silanes, halodisilanes and germanes in the gas, r²SCAN+rVV10 with zero-point terms was off by 0.18 eV on average (8%), and missed our mark on the changes between like reactions (0.28 eV off, or about 100% of their mean size). On those molecules ωB97M-V (7%) and CCSD(T) (5%) met our marks. The highest step of one atom's removal didn't predict the measured activation energies of eight whole etches of Si and SiO₂, and missed our mark. Three of those, all by halogens or their atoms, had a stage for which no path to a stable product was found, and the other five were off by 0.8 eV on average (about 80%). These checks, and any counts of repeated searches, are from calculations in our DFT code, another code. The quickest 26 of 28 steps that were searched afresh in both codes had the same sort of outcome, though in one a search found only a part of the path. Their r²SCAN+rVV10 barriers and other energies differed by a mean 0.018 eV (under 2%), and by at most 0.05 eV but for two reaction energies (0.13 and 0.28 eV), whose searches probably found different products. The other 2 weren't compared.", "In a random 44 steps with a whole barrier, a harder search from another seed moved that by a mean 0.04 eV (3%), and lowered no highest saddle by over 0.05 eV, but in two it found only a barrier 0.3 or 0.5 eV (5 or 48%) higher. Of eight with a partial or stray path, it lowered one by 1.05 eV (75% of those barriers' mean). Of 11 with no barrier, it gave a saddle in one. ", "Energies are electronic ones, extrapolated to no smearing, with no zero-point, thermal or entropy terms and no spin–orbit coupling. They hold for this slab and coverage, and the slab's size wasn't varied for this case.", "A surface that earlier steps prepared may not be in its lowest form. "], "reacting_bonds": {"mechanism_searched": "The reacting Si atom gains Cl, and the O atom from which it parts gains H.", "site_and_mechanism": "directly", "bonds_to_form": ["Si81–Cl107", "O85–H108"], "bonds_to_break": ["Cl107–H108", "Si81–O85"]}, "outcome": "One saddle was found on the path.", "values": [{"quantity": "barrier", "definition": "The energy of the saddle less that of the path's start.", "eV": {"r²SCAN+rVV10": 1.56, "CCSD(T) on a cluster": 1.81, "HSE06-D3(BJ)": 1.6, "rev-vdW-DF2": 1.47, "RPBE": 1.69, "ωB97M-V on a cluster": 1.7}, "agreement": "The slab's 3 methods with dispersion span 0.13 eV, or 8% of r²SCAN+rVV10's value.", "zero_point_term_to_add_eV": {"r²SCAN+rVV10": 0.04}}, {"quantity": "saddle's energy from the gas", "definition": "The energy of the saddle less that of the reactants apart. It's negative where the saddle lies below the gas's level.", "eV": {"r²SCAN+rVV10": 1.41, "CCSD(T) on a cluster": 1.68, "HSE06-D3(BJ)": 1.45, "rev-vdW-DF2": 1.35, "RPBE": 2.02, "ωB97M-V on a cluster": 1.56}, "agreement": "The slab's 3 methods with dispersion agree on the sign, and span 0.10 eV, or 7% of r²SCAN+rVV10's value. RPBE, without dispersion, has the same sign as r²SCAN+rVV10.", "zero_point_term_to_add_eV": {"r²SCAN+rVV10": 0.07}}, {"quantity": "reverse barrier", "definition": "The energy of the saddle less that of the path's end.", "eV": {"r²SCAN+rVV10": 0.48, "CCSD(T) on a cluster": 0.63, "HSE06-D3(BJ)": 0.52, "rev-vdW-DF2": 0.45, "RPBE": 0.58, "ωB97M-V on a cluster": 0.59}, "agreement": "The slab's 3 methods with dispersion span 0.07 eV, or 15% of r²SCAN+rVV10's value.", "zero_point_term_to_add_eV": {"r²SCAN+rVV10": -0.06}}, {"quantity": "largest rise", "definition": "Each method's own largest rise from one state to a later one, between the reactants and the products, among the states that it calculated. In r²SCAN+rVV10 it's from the path's start to the saddle.", "eV": {"r²SCAN+rVV10": 1.56, "CCSD(T) on a cluster": 1.81, "HSE06-D3(BJ)": 1.6, "rev-vdW-DF2": 1.47, "RPBE": 2.02, "ωB97M-V on a cluster": 1.7}, "agreement": "The slab's 3 methods with dispersion span 0.13 eV, or 8% of r²SCAN+rVV10's value.", "zero_point_term_to_add_eV": {"r²SCAN+rVV10": 0.04}}, {"quantity": "adsorption energy", "definition": "The energy of the path's start less that of the reactants apart. It's negative where the gas binds, before it reacts. Only places near the reacting sites were searched.", "eV": {"r²SCAN+rVV10": -0.15, "CCSD(T) on a cluster": -0.13, "HSE06-D3(BJ)": -0.15, "rev-vdW-DF2": -0.12, "RPBE": 0.33, "ωB97M-V on a cluster": -0.14}, "agreement": "The slab's 3 methods with dispersion agree on the sign, and span 0.03 eV, or 20% of r²SCAN+rVV10's value. RPBE, without dispersion, has the opposite sign to r²SCAN+rVV10.", "zero_point_term_to_add_eV": {"r²SCAN+rVV10": 0.04}}, {"quantity": "reaction energy", "definition": "The energy of the path's end less that of the reactants apart. It's negative where the step releases energy. The product is the minimum in which this path ends, and may not be the lowest.", "eV": {"r²SCAN+rVV10": 0.93, "CCSD(T) on a cluster": 1.05, "HSE06-D3(BJ)": 0.93, "rev-vdW-DF2": 0.9, "RPBE": 1.44, "ωB97M-V on a cluster": 0.97}, "agreement": "The slab's 3 methods with dispersion agree on the sign, and span 0.03 eV, or 3% of r²SCAN+rVV10's value. RPBE, without dispersion, has the same sign as r²SCAN+rVV10.", "zero_point_term_to_add_eV": {"r²SCAN+rVV10": 0.13}}, {"quantity": "reaction energy to the lowest product found", "definition": "The same equation's energy, to the lowest product of a separate search over sites and conformers, which a learned potential proposed and DFT relaxed. No path to that product was calculated. This case's series take this value. Its route or site: directly. In it O78 is bonded to H108 and Si54; Si81 is bonded to O85, Cl101, Cl105 and Cl107; Cl107 is bonded to Si81; H108 is bonded to O78.", "eV": {"r²SCAN+rVV10": -0.02, "HSE06-D3(BJ)": -0.01, "rev-vdW-DF2": -0.03, "RPBE": 0.29}, "agreement": "The slab's 3 methods with dispersion agree on the sign, and span 0.02 eV."}], "rate_constants": {"about": "log₁₀ of rates in s⁻¹ over one saddle at one site, by harmonic transition-state theory. Each takes its method's energies, and r²SCAN+rVV10's quantum vibrations of the atoms that the zero-point terms cover, with those under 50 cm⁻¹ raised to that. The spread is that of the methods with dispersion. It isn't the whole error, since tunnelling, other paths, anharmonic motion and the other atoms' entropy are left out. None is given where a barrier is too low for the theory, or from a molecule that the method binds by under 3kT. They haven't been checked against measurements, and aren't rates of growth or etching.", "tables": [{"of": "From the gas over the saddle. It's for a free site and an ideal gas at 1 Torr, and holds while adsorbed molecules mostly desorb again. None is given where they would mostly fill the site.", "rates": [{"celsius": 25, "log10_per_second": {"r²SCAN+rVV10": -22.8, "CCSD(T) on a cluster": -27.4, "HSE06-D3(BJ)": -23.5, "rev-vdW-DF2": -21.8, "RPBE": -33.2, "ωB97M-V on a cluster": -25.3}, "spread_in_decades": 5.6}, {"celsius": 250, "log10_per_second": {"r²SCAN+rVV10": -12.3, "CCSD(T) on a cluster": -14.9, "HSE06-D3(BJ)": -12.6, "rev-vdW-DF2": -11.7, "RPBE": -18.1, "ωB97M-V on a cluster": -13.7}, "spread_in_decades": 3.2}, {"celsius": 600, "log10_per_second": {"r²SCAN+rVV10": -6.5, "CCSD(T) on a cluster": -8.1, "HSE06-D3(BJ)": -6.8, "rev-vdW-DF2": -6.2, "RPBE": -10.1, "ωB97M-V on a cluster": -7.4}, "spread_in_decades": 1.9}]}, {"of": "From the path's start over the saddle. The molecule can desorb instead, so this doesn't rank gases by how readily they react.", "rates": [{"celsius": 25, "log10_per_second": {"r²SCAN+rVV10": -15.8, "CCSD(T) on a cluster": -20.0, "HSE06-D3(BJ)": -16.4, "rev-vdW-DF2": -14.3, "RPBE": null, "ωB97M-V on a cluster": -18.1}, "spread_in_decades": 5.7}]}, {"of": "Backwards from the path's end over the saddle.", "rates": [{"celsius": 25, "log10_per_second": {"r²SCAN+rVV10": 5.4, "CCSD(T) on a cluster": 2.8, "HSE06-D3(BJ)": 4.7, "rev-vdW-DF2": 5.9, "RPBE": 3.7, "ωB97M-V on a cluster": 3.5}, "spread_in_decades": 3.1}, {"celsius": 250, "log10_per_second": {"r²SCAN+rVV10": 8.4, "CCSD(T) on a cluster": 6.9, "HSE06-D3(BJ)": 8.0, "rev-vdW-DF2": 8.7, "RPBE": 7.4, "ωB97M-V on a cluster": 7.3}, "spread_in_decades": 1.8}, {"celsius": 600, "log10_per_second": {"r²SCAN+rVV10": 9.9, "CCSD(T) on a cluster": 9.0, "HSE06-D3(BJ)": 9.7, "rev-vdW-DF2": 10.1, "RPBE": 9.4, "ωB97M-V on a cluster": 9.3}, "spread_in_decades": 1.1}]}]}, "states": {"about": "All of these are r²SCAN+rVV10's, unless a key names another method. An atom's number is its place in the cell, and a bonded neighbour is any atom within about 1.3 times the sum of the covalent radii, which at a saddle can be a mere contact. Energies count from the surface before the step, with any arriving gas far away. An imaginary wavenumber is from DFT's curvature along a direction that the optimiser's model gave, so its size is roughly a lower limit. Stiff vibrations are the harmonic ones above 1300 cm⁻¹, of the atoms around the reacting bonds alone. A slab's gap and edges are those of the whole thin slab at its k-points, surface states and underside included, so they aren't the material's own. Where a molecule has no bound empty level, its LUMO is a state of its box. The dipole is the whole cell's, and is positive where its positive end is on top. Bader's charges are from VASP's smooth valence density, in basins that critic2 found, and in tests lay up to 0.23 e from those of our DFT code (about 6% of Si's, and 10% of H's). ", "in_order": [{"state": "the surface before the step", "is": "a minimum", "lengths_Å": {"Si81–O85": 1.61}, "bonded_neighbours_Å": {"Si81": "O78 1.61, O85 1.61, Cl105 2.02, Cl101 2.02", "O85": "Si61 1.60, Si81 1.61"}, "bader_charges_e": {"Si81": 3.11, "O85": -1.62}, "gap_eV": {"r²SCAN+rVV10": 6.44, "HSE06-D3(BJ)": 7.38}, "band_edges_from_the_vacuum_eV": {"r²SCAN+rVV10": {"highest_filled": -8.29, "lowest_empty": -1.85}, "HSE06-D3(BJ)": {"highest_filled": -8.96, "lowest_empty": -1.57}}, "dipole_e_Å": -0.71, "angles_deg": {"Si81–O85–Si61": 149}}, {"state": "the arriving gas", "is": "a molecule of HCl", "lengths_Å": {"Cl107–H108": 1.28}, "stiff_vibrations_per_cm": [2979], "bonded_neighbours_Å": {"Cl107": "H108 1.28", "H108": "Cl107 1.28"}, "bader_charges_e": {"Cl107": -0.3, "H108": 0.3}, "homo_lumo_gap_eV": {"r²SCAN+rVV10": 7.79, "HSE06-D3(BJ)": 8.3}}, {"state": "the path's start", "is": "a minimum", "energy_eV": -0.15, "lengths_Å": {"Si81–Cl107": 4.05, "O85–H108": 2.21, "Cl107–H108": 1.28, "Si81–O85": 1.62}, "stiff_vibrations_per_cm": [2896], "bonded_neighbours_Å": {"Si81": "O78 1.60, O85 1.62, Cl101 2.01, Cl105 2.03", "O85": "Si81 1.62, Si61 1.62", "Cl107": "H108 1.28", "H108": "Cl107 1.28"}, "bader_charges_e": {"Si81": 3.1, "O85": -1.62, "Cl107": -0.32, "H108": 0.32, "sum over the atoms from the gas": 0.0}, "gap_eV": {"r²SCAN+rVV10": 6.2, "HSE06-D3(BJ)": 7.15}, "dipole_e_Å": -0.65}, {"state": "the saddle", "is": "a saddle", "energy_eV": 1.41, "lengths_Å": {"Si81–Cl107": 2.44, "O85–H108": 1.06, "Cl107–H108": 1.72, "Si81–O85": 1.8}, "angles_deg": {"H108–Cl107–Si81": 60, "O85–Si81–Cl107": 73, "Cl107–H108–O85": 133, "Si81–O85–H108": 94}, "stiff_vibrations_per_cm": [2224], "bonded_neighbours_Å": {"Si81": "O78 1.66, O85 1.80, Cl101 2.03, Cl105 2.07, Cl107 2.44", "O85": "H108 1.06, Si61 1.66, Si81 1.80", "Cl107": "Si81 2.44", "H108": "O85 1.06"}, "bader_charges_e": {"Si81": 3.01, "O85": -1.54, "Cl107": -0.66, "H108": 0.63, "sum over the atoms from the gas": -0.02}, "gap_eV": {"r²SCAN+rVV10": 5.4, "HSE06-D3(BJ)": 6.28}, "dipole_e_Å": -0.84}, {"state": "the path's end", "is": "a minimum", "energy_eV": 0.93, "lengths_Å": {"Si81–Cl107": 2.05, "O85–H108": 0.97, "Cl107–H108": 2.85, "Si81–O85": 3.09}, "stiff_vibrations_per_cm": [3731], "bonded_neighbours_Å": {"Si81": "O78 1.62, Cl101 2.01, Cl105 2.02, Cl107 2.05", "O85": "H108 0.97, Si61 1.61", "Cl107": "Si81 2.05", "H108": "O85 0.97"}, "bader_charges_e": {"Si81": 3.0, "O85": -1.49, "Cl107": -0.73, "H108": 0.68, "sum over the atoms from the gas": -0.04}, "gap_eV": {"r²SCAN+rVV10": 6.26, "HSE06-D3(BJ)": 7.17}, "dipole_e_Å": -0.53}]}, "structures": {"about": "Positions in Å of the reacting groups and the atoms that hold them, with the vacuum along +z. The minima and saddles are r²SCAN+rVV10's. The slab is periodic in its plane, so two bonded atoms may be printed a cell apart.", "the path's start": "Si61 7.46 14.00 11.81; O78 3.92 13.43 12.39; Si81 5.02 13.28 13.54; O85 6.50 13.27 12.90; Cl101 4.87 14.77 14.87; Cl105 4.73 11.55 14.57; Cl107 8.30 11.86 15.44; H108 7.73 12.09 14.31", "the saddle": "Si61 7.54 13.97 11.73; O78 4.22 13.33 12.32; Si81 5.09 12.94 13.68; O85 6.66 13.05 12.81; Cl101 5.03 14.63 14.80; Cl105 3.79 11.53 14.47; Cl107 6.76 11.84 15.07; H108 7.21 12.54 13.56", "the path's end": "Si61 7.74 13.95 11.70; O78 3.91 13.19 12.59; Si81 4.35 13.14 14.15; O85 7.14 12.97 12.83; Cl101 5.49 14.71 14.68; Cl105 2.80 13.14 15.44; Cl107 5.27 11.37 14.59; H108 7.40 12.04 12.83"}, "run_times": ["search for the lowest product with the learned potential PET-MAD and D3(BJ), 2 runs (106 to 108 atoms): 230 to 338 s each on 16 vCPUs (AMD EPYC).", "relaxations with the learned potential PET-MAD and D3(BJ) (106 atoms): 408 s on 8 vCPUs (AMD EPYC).", "search for the step's paths with the learned potential PET-MAD and D3(BJ) (108 atoms): 1,736 s on 16 vCPUs (AMD EPYC).", "starts for a second search with the learned potential PET-MAD and D3(BJ) (108 atoms): 328 s on 8 vCPUs (Intel Xeon).", "searches for saddles and their ends with a learned potential, and not DFT (108 atoms): 41 s on one shared H100.", "single points on a second search's paths with the learned potential PET-MAD and D3(BJ) (108 atoms): 35 s on 4 vCPUs (AMD EPYC).", "first guesses at the step's saddles with the learned potential PET-MAD and D3(BJ) (108 atoms): 486 s on 16 vCPUs (AMD EPYC).", "relaxations with a learned potential, and not DFT (108 atoms): 71 s on one shared H100.", "checks of the proposed structures with the learned potential PET-MAD and D3(BJ) (108 atoms): 18 s on 8 vCPUs (AMD EPYC).", "single points of a molecule or a capped cluster in HSE06-D3(BJ), ωB97M-V, r²SCAN+rVV10, in a triple-zeta basis, in PySCF, 5 runs (2 to 12 atoms): 6 to 103 s each on 8 vCPUs (AMD EPYC, Intel Xeon).", "CCSD(T) of a molecule or a capped cluster in a triple-zeta basis, with MP2 in a quadruple-zeta one, in PySCF, 2 runs (2 to 10 atoms): 8 to 105 s each on 8 vCPUs (AMD EPYC).", "CCSD(T) of a molecule or a capped cluster in a triple-zeta basis, with MP2 in a quadruple-zeta one, in PySCF, 3 runs (12 atoms): 190 to 192 s each on 16 vCPUs (AMD EPYC, Intel Xeon)."]}